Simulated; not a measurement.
{"formula": "PbTe", "space_group": "Fm-3m", "property": "the elastic constants, and the bulk, shear and Young's moduli", "method": {"name": "small strains, starting from the crystal as relaxed in BEEF-vdW", "program": "VASP 6.6.1", "run_in": "BEEF-vdW", "as_run": ["VASP strained the relaxed crystal, in BEEF-vdW."], "in_general": "The cell is strained slightly along each independent direction, its atoms are relaxed, and the elastic constants are read from the stresses, in the ground state's own method and magnetic order. The moduli are Hill's means for a dense polycrystal at 0 K. They say how a perfect crystal gives at first, and nothing of when it yields or breaks. Our DFT code, VASP or ABINIT gives the forces and stresses, and our own scripts fit the constants to them. Outside our DFT code they also relax the atoms, and they correct VASP's stress for its cutoff."}, "notes": ["VASP strained the relaxed crystal, in BEEF-vdW."], "caution": "Some of these results are doubtful; see the notes after them.", "values": {"bulk_modulus_in_GPa": 36, "shear_modulus_in_GPa": 22, "Young's_modulus_in_GPa": 56}, "structure": {"cell": {"a": 6.64}, "sites": [["Pb", "4a", 0, 0, 0], ["Te", "4b", 0.5, 0.5, 0.5]], "relaxed_in": "BEEF-vdW", "starting_structure": "a measured one from the Crystallography Open Database"}, "notes_on_the_results": {"notes": ["Elastic constants in GPa (atoms relaxed under strains of about 1%): C₁₁ = 96.9, C₁₂ = 5.6, C₄₄ = 13.4.", "A polycrystal, by Hill's mean: bulk modulus 36.0 GPa, shear modulus 22.5 GPa, Young's modulus 55.8 GPa, Poisson's ratio 0.24. The crystal is so anisotropic that the mean is only a rough guide, since Reuss's and Voigt's bounds put the shear modulus between 18.6 and 26.3 GPa."]}, "run_times": {"this_calculation": ["The learned potential PET-OMat, finite-difference Hessian to precondition DFT's relaxation, 2 runs (2 atoms): 1 s each on 4 vCPUs (AMD EPYC).", "VASP, BEEF-vdW relaxation in a fixed cell for the elastic constants, 2 runs (2 atoms, 6×6×6 k-mesh, 1 step): 26 to 29 s each on 16 vCPUs.", "Together these used 15 vCPU-minutes."]}}